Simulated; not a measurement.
{"formula": "LiGeSbO5", "space_group": "C2/c", "property": "band gap", "method": {"name": "HSE06, without phonons or spin–orbit coupling, but for the values that name the coupling", "program": "dft", "known_error": "In our tests on crystals other than halides to which it gave 4 to 6 eV, HSE06 missed 14 measured band gaps by 0.4 eV on average, nearly always too narrow, and 28 edges of absorption by as much, either way."}, "notes": ["The change that spin–orbit coupling makes to the gap is from HSE06 made self-consistent with it."], "structure": {"cell": {"a": 6.359, "b": 8.893, "c": 7.223, "beta": 113.95}, "sites": [["Li", "4e", 0, 0.3089, 0.25], ["Ge", "4e", 0, 0.6926, 0.25], ["Sb", "4a", 0, 0, 0], ["O", "4e", 0, 0.0875, 0.25], ["O", "8f", 0.1389, 0.1929, 0.6347], ["O", "8f", 0.187, 0.4256, 0.9367]], "relaxed_in": "r²SCAN", "starting_structure": "a calculated one from the Alexandria database"}, "values": {"band_gap_eV": 4.39, "gap_type": "direct", "valence_top_at": "Γ", "conduction_bottom_at": "Γ", "least_direct_gap_eV": 4.39, "band_gap_with_spin_orbit_eV": 4.39, "least_direct_gap_with_spin_orbit_eV": 4.39}, "ground_state": {"method": "r²SCAN", "program": "dft", "energy_above_hull_meV_per_atom": 24, "band_gap_eV": 3.27, "band_gap_with_spin_orbit_eV": 3.27, "magnetic_order": "none"}, "run_times": {"this_property": ["HSE06 single point with band energies (16 atoms, 30 k-points, bands at 5 k-points): 8 s on 16 vCPUs (AMD EPYC).", "HSE06 single point (16 atoms, 3×3×3 k-mesh): 13 s on 16 vCPUs (Intel Xeon).", "HSE06+SOC single point (16 atoms, 3×3×3 k-mesh): 40 s on 16 vCPUs (AMD EPYC).", "Together these used 16 vCPU-minutes."]}}